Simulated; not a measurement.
{"material": "In on InGaAs₂(001)", "family": "semiconductors under one contact", "design": {"semiconductor": "InGaAs2", "face": "(001)", "contact": "In"}, "name": "In on InGaAs₂(001)", "semiconductor": "InGaAs2", "semiconductor_face": "(001)", "contact": "In", "contact_structure": "body-centred tetragonal", "contact_space_group": "I4/mmm", "spin": "none, so any magnetic order is left out", "terminating_element": null, "segregated_element": null, "method": "Periodic cells of alternating semiconductor and contact, each with two interfaces and its own orientation of the contact, which takes the strain. The learned potential PET-MAD chose each cell's endings and arrangement. Our DFT code then relaxed all but the semiconductor's middle in r²SCAN (with that build's own PAW datasets, at 480 eV). That build's own runs of the bulk crystals set its energies and levels against tables of the crystals' lattices, energies of formation and HSE06 band edges. Those tables and the comparison with measurements were made beforehand, with older builds of our DFT code. A barrier joins r²SCAN's Fermi level to the bulk's HSE06 band edges through the electrostatic potential in that middle, with spin–orbit coupling in the valence edge. It and the interface energy are means of the cell's two interfaces. The interface energy is against the bulk semiconductor and the strained contact, whose strain energy is the learned potential's, at the chemical potentials given, which are in the middle of any range that is left free, and against the pure element for any added atoms. That with no reservoir has each cell at the potentials that favour it least, of those that the two crystals allow with the difference between the two mixed elements held as given. A relaxation has settled once its forces are under 0.12 eV/Å and the next step promises under 0.03 eV, or once they are under 0.35 eV/Å and two steps have gained under 0.03 eV.", "check_against_measurements": {"summary": "The calculated electron barriers were compared with 84 published values, for cleanly laid metals and a few silicides on 16 semiconductors, and their difference between two semiconductors under one contact was 0.42 eV off (root mean square), or 0.38 eV without two partly finished cases. Diamond, SiC, GaN and ZnO were then set aside, as their barriers had been 0.6 to 1.2 eV off in separate checks of changing the contact, and on the other eleven it was 0.30 eV off, against 0.58 eV for predicting none, with barriers that were 0.16 eV too low on average, and nearly 0.4 eV on ZnS, ZnTe and CdTe. The difference between two contacts on one III–V crystal was worse than predicting none, and so was that between two nitrides or other such compounds on Si or Ge. On Ge, counting a later comparison, six of the seven contacts that were calculated under 0.35 eV measure 0.49 to 0.60. The ordered alloys, InAs, GaSb, AlSb, AlP, BP, BAs, BeTe, CdSe, the polar faces of CdS, compound contacts on any of these but Si and Ge, hole barriers, interface energies and the effect of changing the face are unchecked.", "properties": {"electron barrier": {"bar": "missed, with an error in a change of 0.42 eV, against a bar of 0.40 and 1.50 for predicting no change, once two partly finished cases are counted", "least_change_taken_as_resolved": "0.45 eV"}}, "failed": {"a barrier's change between two contacts on one III–V crystal": "an error in a change of 0.22 eV, against a bar of 0.40 and 0.17 for predicting no change", "a barrier's change between two nitrides or other such compounds on Si or Ge": "an error in a change of 0.36 eV, against a bar of 0.40 and 0.26 for predicting no change"}}, "notes": ["arsenic's chemical potential is against its layers as r²SCAN relaxed them, which lie much further apart than in grey arsenic", "every interface is clean and at 0 K; the search lets the outer 3 to 4 Å of each crystal mix, which for a reactive metal can take up most or all of the contact, as that may be only 11 Å thick", "the search is short and can miss the lowest arrangement, and the barriers have no image lowering or band bending", "the k-mesh is shifted to leave out the zone's centre, so states at a band's very edge aren't sampled; a negative barrier means that the Fermi level lies in the band, and its size is rough", "VASP supplied the band edges' small steps from the k-mesh to the true extrema, and the spin–orbit shift", "the two mixed elements' chemical potentials differ as the energies of formation of InAs and GaAs do, or as nearly as the contact allows", "InGaAs₂ is an ordered crystal, which stands for the alloy with equal parts"], "caution": "Some of these results are doubtful; see the notes after them.", "electron_barrier_eV": 0.09, "hole_barrier_eV": 0.43, "hse06_band_gap_eV": 0.52, "interface_energy_J_per_m2": 0.37, "interface_energy_with_no_reservoir_J_per_m2": 0.37, "values_are": "means over the cells", "cells_without_a_result": 0, "barrier_standard_error_eV": 0.07, "barrier_standard_error_is": "from the 0.14 eV by which such a contact's cells usually scatter", "chemical_potentials_against_the_elements_eV": {"In": 0.0, "Ga": -0.13, "As": -0.73}, "cells": [{"contact_face": "(103)", "contact_strains_percent": [3.0, -5.5], "area_angstrom2": 51.8, "formula": "As24Ga12In42", "electron_barrier_eV": 0.13, "hole_barrier_eV": 0.39, "interface_energy_J_per_m2": 0.37, "rough_electron_barriers_at_the_semiconductors_upper_and_lower_faces_from_the_field_in_its_middle_eV": [0.21, 0.05], "k_mesh": [6, 4, 1], "largest_force_eV_per_angstrom": 0.065, "relaxation_settled": true, "thickest_mixed_layer_angstrom": 0.0, "contact_atoms": 26, "contact_atoms_over_3.6_angstrom_from_the_semiconductors": 15, "structure_from_the_learned_potential": {"lattice_angstrom": [[4.154, 4.154, 0.0], [-8.308, 4.154, 0.0], [4.211, -3.011, 39.849]], "species": ["In", "In", "In", "In", "In", "In", "In", "In", "In", "In", "In", "As", "As", "As", "Ga", "Ga", "Ga", "As", "As", "As", "In", "In", "In", "As", "As", "As", "Ga", "Ga", "Ga", "As", "As", "As", "In", "In", "In", "As", "As", "As", "Ga", "Ga", "Ga", "As", "As", "As", "In", "In", "In", "As", "As", "As", "Ga", "Ga", "Ga", "As", "As", "As", "In", "In", "In", "In", "In", "In", "In", "In", "In", "In", "In", "In", "In", "In", "In", "In", "In", "In", "In", "In", "In", "In"], "cartesian_positions_angstrom": [[-1.789, 0.366, -15.343], [-2.428, 3.507, -15.005], [-4.071, 6.586, -13.7], [0.301, 1.979, -13.556], [-0.288, 5.578, -13.478], [-5.829, 4.119, -12.38], [2.15, 4.163, -12.266], [-2.769, 4.23, -12.172], [-6.215, 6.164, -10.295], [-2.064, 2.137, -10.309], [-2.07, 6.333, -10.236], [0.006, 2.077, -8.695], [0.026, 6.224, -8.669], [-4.162, 6.24, -8.649], [-4.145, 4.15, -7.283], [-0.012, 0.01, -7.285], [0.008, 4.15, -7.293], [-6.232, 4.157, -5.932], [2.075, 4.153, -5.923], [-2.068, 4.152, -5.927], [-2.077, 6.231, -4.323], [2.077, 2.077, -4.323], [-2.077, 2.077, -4.323], [0.0, 6.231, -2.726], [-4.154, 6.231, -2.726], [-0.0, 2.077, -2.726], [-4.154, 4.154, -1.363], [0.0, 0.0, -1.363], [-0.0, 4.154, -1.363], [-6.231, 4.154, 0.0], [2.077, 4.154, 0.0], [-2.077, 4.154, 0.0], [-2.077, 6.231, 1.597], [2.077, 2.077, 1.597], [-2.077, 2.077, 1.597], [0.0, 6.231, 3.195], [-4.154, 6.231, 3.195], [-0.0, 2.077, 3.195], [-4.154, 4.154, 4.557], [0.0, 0.0, 4.557], [-0.0, 4.154, 4.557], [-6.23, 4.15, 5.931], [2.08, 4.145, 5.921], [-2.08, 4.153, 5.922], [-2.078, 2.07, 7.507], [-6.217, 6.23, 7.532], [-2.101, 6.226, 7.534], [-0.003, 2.091, 9.11], [0.001, 6.199, 9.105], [-4.162, 6.228, 9.163], [-4.158, 4.094, 10.476], [-0.011, 4.145, 10.5], [-0.004, 0.049, 10.49], [2.072, 4.147, 11.883], [-2.091, 4.151, 11.862], [-6.23, 4.158, 11.867], [-2.079, 2.07, 13.46], [-5.589, 6.227, 13.389], [-2.641, 6.237, 13.389], [0.189, 2.164, 15.18], [-4.301, 2.505, 15.259], [1.485, 4.48, 16.68], [-5.666, 5.006, 16.184], [-2.66, 5.235, 16.234], [-4.079, 7.738, 17.31], [-1.26, 3.019, 17.685], [-4.365, 2.35, 18.462], [0.841, 3.415, 19.854], [-5.987, 5.043, 19.15], [-0.327, -0.4, 20.392], [-1.997, 2.137, 20.652], [-2.96, 5.262, 19.423], [0.552, 2.962, 23.112], [-5.053, 1.127, 21.575], [-5.951, 4.128, 21.963], [-1.623, 1.009, 24.418], [-3.227, 3.323, 23.156], [3.812, 2.54, 23.197]]}, "structure_relaxed_in_r2scan": {"lattice_angstrom": [[4.154, 4.154, 0.0], [-8.308, 4.154, 0.0], [3.97, -2.804, 39.792]], "species": ["In", "In", "In", "In", "In", "In", "In", "In", "In", "In", "In", "As", "As", "As", "Ga", "Ga", "Ga", "As", "As", "As", "In", "In", "In", "As", "As", "As", "Ga", "Ga", "Ga", "As", "As", "As", "In", "In", "In", "As", "As", "As", "Ga", "Ga", "Ga", "As", "As", "As", "In", "In", "In", "As", "As", "As", "Ga", "Ga", "Ga", "As", "As", "As", "In", "In", "In", "In", "In", "In", "In", "In", "In", "In", "In", "In", "In", "In", "In", "In", "In", "In", "In", "In", "In", "In"], "cartesian_positions_angstrom": [[-1.792, 0.328, -15.391], [-2.416, 3.335, -14.955], [-4.038, 6.607, -13.848], [0.143, 1.957, -13.535], [-0.34, 5.436, -13.543], [-5.864, 4.29, -12.373], [2.068, 4.119, -12.261], [-2.82, 4.292, -12.149], [-6.198, 6.234, -10.201], [-2.057, 2.192, -10.331], [-2.076, 6.422, -10.276], [-0.014, 2.074, -8.659], [0.02, 6.221, -8.673], [-4.121, 6.243, -8.603], [-4.136, 4.134, -7.28], [-0.014, 0.008, -7.257], [-0.005, 4.159, -7.292], [-6.226, 4.157, -5.925], [2.062, 4.157, -5.917], [-2.068, 4.152, -5.917], [-2.077, 6.231, -4.323], [2.077, 2.077, -4.323], [-2.077, 2.077, -4.323], [0.0, 6.231, -2.726], [-4.154, 6.231, -2.726], [0.0, 2.077, -2.726], [-4.154, 4.154, -1.363], [0.0, 0.0, -1.363], [0.0, 4.154, -1.363], [-6.231, 4.154, 0.0], [2.077, 4.154, 0.0], [-2.077, 4.154, 0.0], [-2.077, 6.231, 1.597], [2.077, 2.077, 1.597], [-2.077, 2.077, 1.597], [0.0, 6.231, 3.195], [-4.154, 6.231, 3.195], [0.0, 2.077, 3.195], [-4.154, 4.154, 4.557], [0.0, 0.0, 4.557], [0.0, 4.154, 4.557], [-6.225, 4.159, 5.923], [2.084, 4.153, 5.914], [-2.076, 4.165, 5.914], [-2.055, 2.082, 7.499], [-6.195, 6.238, 7.526], [-2.073, 6.235, 7.526], [0.02, 2.102, 9.099], [0.029, 6.217, 9.092], [-4.131, 6.252, 9.143], [-4.131, 4.12, 10.453], [0.038, 4.16, 10.486], [0.032, 0.064, 10.491], [2.11, 4.154, 11.875], [-2.053, 4.182, 11.807], [-6.179, 4.207, 11.855], [-2.001, 2.119, 13.426], [-5.522, 6.256, 13.451], [-2.577, 6.264, 13.369], [0.235, 2.214, 15.211], [-4.258, 2.398, 15.231], [1.434, 4.466, 16.764], [-5.668, 4.873, 16.243], [-2.66, 5.188, 16.265], [-4.1, 7.745, 17.382], [-1.348, 2.95, 17.822], [-4.454, 2.39, 18.422], [0.839, 3.472, 19.792], [-5.999, 5.127, 19.203], [-0.341, -0.233, 20.463], [-2.17, 2.176, 20.689], [-3.02, 5.278, 19.371], [0.451, 2.709, 22.893], [-5.136, 1.099, 21.529], [-5.893, 4.012, 21.967], [-1.688, 0.846, 24.435], [-3.183, 3.255, 23.293], [3.666, 2.37, 23.1]]}}, {"contact_face": "(001)", "contact_strains_percent": [1.3, 1.3], "area_angstrom2": 86.3, "formula": "As40Ga20In73", "electron_barrier_eV": 0.08, "hole_barrier_eV": 0.44, "interface_energy_J_per_m2": 0.36, "k_mesh": [4, 4, 1], "largest_force_eV_per_angstrom": 0.05, "relaxation_settled": true, "thickest_mixed_layer_angstrom": 0.0, "contact_atoms": 48, "contact_atoms_over_3.6_angstrom_from_the_semiconductors": 30, "structure_from_the_learned_potential": {"lattice_angstrom": [[4.154, 8.308, 0.0], [-8.308, 4.154, 0.0], [2.827, 2.408, 40.403]], "species": ["In", "In", "In", "In", "In", "In", "In", "In", "In", "In", "In", "In", "In", "In", "In", "In", "In", "In", "In", "In", "In", "As", "As", "As", "As", "As", "Ga", "Ga", "Ga", "Ga", "Ga", "As", "As", "As", "As", "As", "In", "In", "In", "In", "In", "As", "As", "As", "As", "As", "Ga", "Ga", "Ga", "Ga", "Ga", "As", "As", "As", "As", "As", "In", "In", "In", "In", "In", "As", "As", "As", "As", "As", "Ga", "Ga", "Ga", "Ga", "Ga", "As", "As", "As", "As", "As", "In", "In", "In", "In", "In", "As", "As", "As", "As", "As", "Ga", "Ga", "Ga", "Ga", "Ga", "As", "As", "As", "As", "As", "In", "In", "In", "In", "In", "In", "In", "In", "In", "In", "In", "In", "In", "In", "In", "In", "In", "In", "In", "In", "In", "In", "In", "In", "In", "In", "In", "In", "In", "In", "In", "In", "In", "In", "In", "In", "In"], "cartesian_positions_angstrom": [[0.398, 5.324, -15.36], [-2.684, 4.124, -15.095], [-1.855, 1.005, -15.008], [-6.075, 3.119, -14.985], [-0.934, 8.318, -15.112], [-3.876, 7.257, -14.85], [-6.893, 6.239, -14.776], [-4.911, 10.493, -14.509], [-0.605, 3.418, -12.841], [-0.036, 10.212, -12.782], [-5.759, 8.302, -12.454], [-4.106, 5.075, -12.536], [0.06, 6.572, -12.611], [-7.09, 4.232, -12.279], [-2.583, 8.124, -12.129], [2.421, 8.482, -12.027], [-2.098, 10.482, -10.361], [-6.219, 6.343, -10.266], [-2.065, 5.649, -10.312], [2.096, 6.056, -10.235], [-2.056, 2.601, -10.255], [-0.022, 10.427, -8.719], [-4.121, 10.382, -8.656], [0.006, 2.107, -8.647], [-4.12, 6.235, -8.67], [-0.019, 6.187, -8.677], [-4.19, 4.168, -7.288], [-4.116, 8.299, -7.282], [-0.015, 0.013, -7.294], [0.022, 4.154, -7.243], [0.001, 8.32, -7.351], [-6.25, 4.154, -5.922], [2.109, 4.155, -5.916], [2.062, 8.309, -5.947], [-2.09, 4.152, -5.926], [-2.046, 8.311, -5.935], [-2.077, 10.385, -4.323], [-6.231, 6.231, -4.323], [2.077, 6.231, -4.323], [-2.077, 2.077, -4.323], [-2.077, 6.231, -4.323], [-4.154, 2.077, -2.726], [-4.154, 6.231, -2.726], [-4.154, 10.385, -2.726], [-0.0, 2.077, -2.726], [-0.0, 6.231, -2.726], [-4.154, 4.154, -1.363], [-4.154, 8.308, -1.363], [0.0, 0.0, -1.363], [-0.0, 4.154, -1.363], [-0.0, 8.308, -1.363], [-6.231, 4.154, 0.0], [2.077, 4.154, 0.0], [2.077, 8.308, 0.0], [-2.077, 4.154, 0.0], [-2.077, 8.308, 0.0], [-2.077, 10.385, 1.597], [-6.231, 6.231, 1.597], [2.077, 6.231, 1.597], [-2.077, 2.077, 1.597], [-2.077, 6.231, 1.597], [-4.154, 2.077, 3.195], [-4.154, 6.231, 3.195], [-4.154, 10.385, 3.195], [-0.0, 2.077, 3.195], [-0.0, 6.231, 3.195], [-4.154, 4.154, 4.557], [-4.154, 8.308, 4.557], [0.0, 0.0, 4.557], [-0.0, 4.154, 4.557], [-0.0, 8.308, 4.557], [-6.23, 4.15, 5.924], [2.078, 4.14, 5.928], [2.077, 8.31, 5.924], [-2.077, 4.153, 5.928], [-2.079, 8.304, 5.926], [2.071, 6.227, 7.506], [-2.078, 10.383, 7.518], [-2.092, 6.23, 7.523], [-2.075, 2.078, 7.524], [-6.234, 6.217, 7.53], [-0.006, 6.256, 9.105], [-4.16, 10.355, 9.112], [-4.157, 2.104, 9.129], [-0.0, 2.045, 9.128], [-4.159, 6.21, 9.154], [0.002, 4.164, 10.426], [0.01, 8.339, 10.47], [-4.165, 12.408, 10.488], [-4.163, 8.293, 10.493], [-4.165, 4.147, 10.549], [2.043, 4.139, 11.835], [-2.026, 4.122, 11.869], [-2.067, 8.331, 11.857], [2.069, 8.329, 11.864], [-6.268, 4.118, 11.922], [-1.815, 6.237, 13.422], [-6.758, 6.241, 13.456], [1.861, 6.224, 13.437], [-1.491, 2.074, 13.499], [-2.149, 10.351, 13.568], [-4.308, 6.615, 15.208], [0.171, 9.886, 15.359], [-4.298, 9.583, 15.412], [-2.447, 4.22, 15.749], [3.166, 8.378, 15.743], [0.007, 6.746, 15.72], [-6.119, 4.185, 15.982], [0.703, 3.557, 16.038], [-2.198, 7.589, 17.731], [2.044, 5.596, 17.969], [-3.184, 10.544, 18.148], [-5.154, 6.517, 18.214], [-4.215, 3.263, 18.259], [1.079, 8.653, 18.142], [-0.002, 1.485, 18.298], [-1.253, 4.573, 18.511], [-3.196, 5.547, 20.744], [-2.119, 2.358, 20.703], [1.076, 3.583, 20.51], [-6.254, 4.496, 20.556], [-1.124, 9.611, 20.512], [0.007, 6.664, 20.466], [3.192, 7.525, 20.496], [-4.12, 8.56, 20.584], [-5.279, 6.607, 23.152], [-4.232, 3.505, 23.06], [-0.972, 4.507, 23.027], [0.063, 1.416, 22.886], [-2.959, 10.652, 23.107], [-2.12, 7.526, 23.13], [0.925, 8.634, 22.93], [2.196, 5.545, 22.913]]}, "structure_relaxed_in_r2scan": {"lattice_angstrom": [[4.154, 8.308, 0.0], [-8.308, 4.154, 0.0], [2.894, 2.462, 40.645]], "species": ["In", "In", "In", "In", "In", "In", "In", "In", "In", "In", "In", "In", "In", "In", "In", "In", "In", "In", "In", "In", "In", "As", "As", "As", "As", "As", "Ga", "Ga", "Ga", "Ga", "Ga", "As", "As", "As", "As", "As", "In", "In", "In", "In", "In", "As", "As", "As", "As", "As", "Ga", "Ga", "Ga", "Ga", "Ga", "As", "As", "As", "As", "As", "In", "In", "In", "In", "In", "As", "As", "As", "As", "As", "Ga", "Ga", "Ga", "Ga", "Ga", "As", "As", "As", "As", "As", "In", "In", "In", "In", "In", "As", "As", "As", "As", "As", "Ga", "Ga", "Ga", "Ga", "Ga", "As", "As", "As", "As", "As", "In", "In", "In", "In", "In", "In", "In", "In", "In", "In", "In", "In", "In", "In", "In", "In", "In", "In", "In", "In", "In", "In", "In", "In", "In", "In", "In", "In", "In", "In", "In", "In", "In", "In", "In", "In", "In"], "cartesian_positions_angstrom": [[0.341, 5.286, -15.459], [-2.675, 4.083, -15.138], [-1.976, 1.022, -15.106], [-6.062, 3.084, -15.069], [-0.963, 8.29, -14.985], [-3.966, 7.281, -14.911], [-6.946, 6.254, -14.984], [-5.019, 10.544, -14.582], [-0.451, 3.293, -12.773], [-0.103, 10.344, -12.704], [-5.674, 8.376, -12.378], [-4.005, 5.164, -12.521], [0.054, 6.409, -12.615], [-7.022, 4.094, -12.337], [-2.578, 8.072, -12.177], [2.472, 8.563, -12.14], [-2.11, 10.356, -10.312], [-6.198, 6.244, -10.327], [-2.059, 5.686, -10.25], [2.098, 6.232, -10.259], [-2.079, 2.626, -10.262], [-0.012, 10.413, -8.678], [-4.14, 10.385, -8.629], [0.018, 2.107, -8.676], [-4.142, 6.221, -8.64], [0.004, 6.206, -8.645], [-4.19, 4.159, -7.265], [-4.131, 8.292, -7.272], [-0.011, 0.027, -7.294], [0.041, 4.144, -7.255], [0.005, 8.321, -7.316], [-6.257, 4.157, -5.91], [2.107, 4.154, -5.904], [2.07, 8.31, -5.933], [-2.077, 4.15, -5.926], [-2.056, 8.312, -5.925], [-2.077, 10.385, -4.323], [-6.231, 6.231, -4.323], [2.077, 6.231, -4.323], [-2.077, 2.077, -4.323], [-2.077, 6.231, -4.323], [-4.154, 2.077, -2.726], [-4.154, 6.231, -2.726], [-4.154, 10.385, -2.726], [0.0, 2.077, -2.726], [0.0, 6.231, -2.726], [-4.154, 4.154, -1.363], [-4.154, 8.308, -1.363], [0.0, 0.0, -1.363], [0.0, 4.154, -1.363], [0.0, 8.308, -1.363], [-6.231, 4.154, 0.0], [2.077, 4.154, 0.0], [2.077, 8.308, 0.0], [-2.077, 4.154, 0.0], [-2.077, 8.308, 0.0], [-2.077, 10.385, 1.597], [-6.231, 6.231, 1.597], [2.077, 6.231, 1.597], [-2.077, 2.077, 1.597], [-2.077, 6.231, 1.597], [-4.154, 2.077, 3.195], [-4.154, 6.231, 3.195], [-4.154, 10.385, 3.195], [0.0, 2.077, 3.195], [0.0, 6.231, 3.195], [-4.154, 4.154, 4.557], [-4.154, 8.308, 4.557], [0.0, 0.0, 4.557], [0.0, 4.154, 4.557], [0.0, 8.308, 4.557], [-6.232, 4.156, 5.918], [2.075, 4.143, 5.914], [2.077, 8.318, 5.914], [-2.079, 4.153, 5.918], [-2.079, 8.307, 5.91], [2.069, 6.23, 7.49], [-2.074, 10.381, 7.503], [-2.1, 6.234, 7.507], [-2.069, 2.081, 7.523], [-6.246, 6.228, 7.524], [-0.01, 6.262, 9.077], [-4.163, 10.347, 9.078], [-4.16, 2.094, 9.109], [-0.004, 2.069, 9.132], [-4.165, 6.224, 9.124], [-0.001, 4.201, 10.437], [0.007, 8.326, 10.455], [-4.163, 12.398, 10.447], [-4.184, 8.299, 10.479], [-4.174, 4.155, 10.496], [2.039, 4.173, 11.846], [-2.066, 4.17, 11.828], [-2.082, 8.332, 11.824], [2.078, 8.298, 11.816], [-6.263, 4.126, 11.848], [-2.084, 6.261, 13.452], [-6.82, 6.222, 13.395], [1.983, 6.25, 13.511], [-1.52, 2.083, 13.382], [-2.057, 10.363, 13.518], [-4.47, 6.675, 15.277], [0.262, 9.895, 15.339], [-4.168, 9.643, 15.475], [-2.302, 4.219, 15.746], [3.128, 8.509, 15.72], [-0.097, 6.798, 15.595], [-6.23, 4.115, 15.831], [0.803, 3.648, 15.96], [-2.265, 7.555, 17.74], [2.03, 5.614, 18.035], [-3.126, 10.594, 18.193], [-5.156, 6.335, 18.246], [-4.218, 3.201, 18.162], [1.032, 8.571, 18.109], [0.032, 1.548, 18.315], [-1.254, 4.556, 18.588], [-3.177, 5.504, 20.818], [-2.139, 2.325, 20.74], [1.16, 3.614, 20.53], [-6.193, 4.492, 20.737], [-1.072, 9.591, 20.514], [0.017, 6.662, 20.592], [3.216, 7.551, 20.481], [-4.023, 8.512, 20.469], [-5.313, 6.54, 23.362], [-4.19, 3.522, 23.312], [-0.927, 4.494, 23.11], [0.008, 1.366, 22.97], [-2.917, 10.632, 23.13], [-2.129, 7.519, 23.223], [0.913, 8.673, 23.124], [2.264, 5.522, 22.971]]}}, {"contact_face": "(101)", "contact_strains_percent": [0.7, -1.4], "area_angstrom2": 86.3, "formula": "As40Ga20In74", "electron_barrier_eV": 0.08, "hole_barrier_eV": 0.44, "interface_energy_J_per_m2": 0.38, "k_mesh": [6, 2, 1], "largest_force_eV_per_angstrom": 0.055, "relaxation_settled": true, "thickest_mixed_layer_angstrom": 0.0, "contact_atoms": 49, "contact_atoms_over_3.6_angstrom_from_the_semiconductors": 34, "structure_from_the_learned_potential": {"lattice_angstrom": [[4.154, 4.154, 0.0], [-12.462, 8.308, 0.0], [-4.726, 2.121, 41.313]], "species": ["In", "In", "In", "In", "In", "In", "In", "In", "In", "In", "In", "In", "In", "In", "In", "In", "In", "In", "In", "In", "In", "In", "As", "As", "As", "As", "As", "Ga", "Ga", "Ga", "Ga", "Ga", "As", "As", "As", "As", "As", "In", "In", "In", "In", "In", "As", "As", "As", "As", "As", "Ga", "Ga", "Ga", "Ga", "Ga", "As", "As", "As", "As", "As", "In", "In", "In", "In", "In", "As", "As", "As", "As", "As", "Ga", "Ga", "Ga", "Ga", "Ga", "As", "As", "As", "As", "As", "In", "In", "In", "In", "In", "As", "As", "As", "As", "As", "Ga", "Ga", "Ga", "Ga", "Ga", "As", "As", "As", "As", "As", "In", "In", "In", "In", "In", "In", "In", "In", "In", "In", "In", "In", "In", "In", "In", "In", "In", "In", "In", "In", "In", "In", "In", "In", "In", "In", "In", "In", "In", "In", "In", "In", "In", "In", "In", "In", "In"], "cartesian_positions_angstrom": [[-10.014, 8.642, -15.388], [-8.213, 5.639, -15.971], [-2.351, 4.386, -15.303], [1.915, 5.339, -15.321], [-1.74, 7.592, -15.409], [-5.089, 6.552, -16.005], [0.182, 2.717, -13.758], [-8.556, 11.29, -14.685], [-6.848, 8.823, -14.953], [-8.692, 6.715, -13.164], [0.01, 6.382, -13.143], [-1.993, 4.327, -12.117], [-4.398, 5.775, -13.197], [-2.886, 8.391, -12.579], [2.47, 4.141, -12.285], [-11.064, 8.378, -12.332], [-6.139, 8.123, -12.13], [-6.25, 10.366, -10.316], [-2.055, 2.083, -10.295], [-2.05, 6.648, -10.258], [-6.209, 5.885, -10.189], [2.073, 2.03, -10.302], [-8.317, 10.381, -8.68], [0.029, 6.265, -8.677], [-8.342, 6.24, -8.678], [-4.114, 6.216, -8.651], [0.014, 2.092, -8.672], [-8.308, 8.313, -7.288], [-4.108, 4.157, -7.264], [-4.188, 8.312, -7.291], [-0.004, 0.006, -7.295], [0.004, 4.172, -7.302], [-10.39, 8.305, -5.932], [-6.23, 4.154, -5.943], [-6.244, 8.306, -5.917], [2.078, 4.158, -5.933], [-2.048, 4.156, -5.912], [-6.231, 10.385, -4.323], [-2.077, 6.231, -4.323], [-6.231, 6.231, -4.323], [-10.385, 10.385, -4.323], [-2.077, 2.077, -4.323], [-8.308, 6.231, -2.726], [0.0, 6.231, -2.726], [-4.154, 6.231, -2.726], [-8.308, 10.385, -2.726], [-0.0, 2.077, -2.726], [-8.308, 8.308, -1.363], [-4.154, 4.154, -1.363], [-4.154, 8.308, -1.363], [0.0, 0.0, -1.363], [-0.0, 4.154, -1.363], [-10.385, 8.308, 0.0], [-6.231, 4.154, 0.0], [-6.231, 8.308, 0.0], [2.077, 4.154, 0.0], [-2.077, 4.154, 0.0], [-6.231, 10.385, 1.597], [-2.077, 6.231, 1.597], [-6.231, 6.231, 1.597], [-10.385, 10.385, 1.597], [-2.077, 2.077, 1.597], [-8.308, 6.231, 3.195], [0.0, 6.231, 3.195], [-4.154, 6.231, 3.195], [-8.308, 10.385, 3.195], [-0.0, 2.077, 3.195], [-8.308, 8.308, 4.557], [-4.154, 4.154, 4.557], [-4.154, 8.308, 4.557], [0.0, 0.0, 4.557], [-0.0, 4.154, 4.557], [-10.386, 8.307, 5.928], [-6.231, 4.149, 5.93], [-6.229, 8.307, 5.922], [2.078, 4.148, 5.927], [-2.078, 4.146, 5.925], [-2.08, 2.071, 7.524], [-2.084, 6.22, 7.521], [-10.389, 10.384, 7.527], [-6.233, 6.235, 7.519], [-6.233, 10.38, 7.521], [-0.006, 6.215, 9.126], [-4.16, 6.229, 9.125], [-0.005, 2.075, 9.131], [-8.306, 10.369, 9.126], [-8.309, 6.241, 9.124], [-8.3, 12.451, 10.473], [-4.144, 8.319, 10.474], [-0.003, 4.147, 10.506], [-4.163, 4.138, 10.474], [-8.32, 8.304, 10.51], [-2.11, 4.15, 11.864], [2.107, 4.1, 11.867], [-6.209, 8.309, 11.852], [-2.078, 8.286, 11.883], [-10.411, 8.311, 11.9], [-2.077, 2.037, 13.423], [-6.267, 10.365, 13.489], [-6.139, 6.229, 13.449], [-2.217, 6.213, 13.5], [2.106, 2.066, 13.556], [-0.045, 5.78, 15.313], [-0.081, 2.759, 15.365], [-8.243, 6.702, 15.366], [-8.279, 9.78, 15.491], [-4.227, 6.355, 15.606], [-2.036, 1.148, 17.398], [-5.633, 8.888, 17.151], [-8.107, 11.426, 17.911], [-6.587, 5.954, 17.821], [-4.362, 3.79, 17.27], [-3.021, 7.053, 18.2], [-1.398, 4.438, 17.676], [1.17, 2.142, 17.927], [-9.247, 8.085, 17.891], [-9.963, 10.368, 20.633], [-1.092, 1.122, 20.342], [-0.017, 4.18, 20.31], [-3.62, 3.144, 20.149], [-2.395, 6.219, 21.041], [-5.427, 5.601, 20.674], [-4.568, 9.01, 20.196], [-7.519, 8.011, 20.343], [-10.937, 7.259, 20.658], [-11.989, 9.455, 23.0], [1.475, 4.09, 23.16], [-2.022, 3.317, 22.835], [-0.753, 6.179, 23.736], [-4.162, 5.075, 24.459], [-7.072, 4.357, 23.051], [-5.895, 7.475, 23.254], [-9.162, 6.61, 23.107], [-8.12, 9.784, 23.022]]}, "structure_relaxed_in_r2scan": {"lattice_angstrom": [[4.154, 4.154, 0.0], [-12.462, 8.308, 0.0], [-4.782, 2.262, 41.228]], "species": ["In", "In", "In", "In", "In", "In", "In", "In", "In", "In", "In", "In", "In", "In", "In", "In", "In", "In", "In", "In", "In", "In", "As", "As", "As", "As", "As", "Ga", "Ga", "Ga", "Ga", "Ga", "As", "As", "As", "As", "As", "In", "In", "In", "In", "In", "As", "As", "As", "As", "As", "Ga", "Ga", "Ga", "Ga", "Ga", "As", "As", "As", "As", "As", "In", "In", "In", "In", "In", "As", "As", "As", "As", "As", "Ga", "Ga", "Ga", "Ga", "Ga", "As", "As", "As", "As", "As", "In", "In", "In", "In", "In", "As", "As", "As", "As", "As", "Ga", "Ga", "Ga", "Ga", "Ga", "As", "As", "As", "As", "As", "In", "In", "In", "In", "In", "In", "In", "In", "In", "In", "In", "In", "In", "In", "In", "In", "In", "In", "In", "In", "In", "In", "In", "In", "In", "In", "In", "In", "In", "In", "In", "In", "In", "In", "In", "In", "In"], "cartesian_positions_angstrom": [[-9.893, 8.639, -15.298], [-8.212, 5.863, -16.152], [-2.342, 4.479, -15.446], [1.938, 5.526, -15.555], [-1.937, 7.722, -15.271], [-5.028, 6.46, -16.104], [0.192, 2.691, -13.812], [-8.675, 11.315, -14.621], [-6.691, 8.858, -15.063], [-8.445, 6.727, -13.234], [-0.004, 6.212, -13.363], [-2.077, 4.284, -12.253], [-4.467, 5.769, -13.252], [-2.795, 8.299, -12.368], [2.412, 4.156, -12.27], [-10.998, 8.225, -12.376], [-5.98, 8.278, -12.216], [-6.272, 10.37, -10.254], [-2.035, 2.127, -10.314], [-2.085, 6.434, -10.244], [-6.229, 6.137, -10.236], [2.079, 1.962, -10.357], [-8.353, 10.358, -8.648], [0.029, 6.251, -8.685], [-8.336, 6.243, -8.64], [-4.15, 6.211, -8.614], [0.031, 2.082, -8.677], [-8.32, 8.306, -7.262], [-4.13, 4.138, -7.262], [-4.176, 8.308, -7.278], [-0.02, 0.002, -7.302], [0.008, 4.158, -7.308], [-10.407, 8.305, -5.923], [-6.233, 4.152, -5.926], [-6.242, 8.309, -5.908], [2.071, 4.158, -5.927], [-2.054, 4.154, -5.918], [-6.231, 10.385, -4.323], [-2.077, 6.231, -4.323], [-6.231, 6.231, -4.323], [-10.385, 10.385, -4.323], [-2.077, 2.077, -4.323], [-8.308, 6.231, -2.726], [0.0, 6.231, -2.726], [-4.154, 6.231, -2.726], [-8.308, 10.385, -2.726], [0.0, 2.077, -2.726], [-8.308, 8.308, -1.363], [-4.154, 4.154, -1.363], [-4.154, 8.308, -1.363], [0.0, 0.0, -1.363], [0.0, 4.154, -1.363], [-10.385, 8.308, 0.0], [-6.231, 4.154, 0.0], [-6.231, 8.308, 0.0], [2.077, 4.154, 0.0], [-2.077, 4.154, 0.0], [-6.231, 10.385, 1.597], [-2.077, 6.231, 1.597], [-6.231, 6.231, 1.597], [-10.385, 10.385, 1.597], [-2.077, 2.077, 1.597], [-8.308, 6.231, 3.195], [0.0, 6.231, 3.195], [-4.154, 6.231, 3.195], [-8.308, 10.385, 3.195], [0.0, 2.077, 3.195], [-8.308, 8.308, 4.557], [-4.154, 4.154, 4.557], [-4.154, 8.308, 4.557], [0.0, 0.0, 4.557], [0.0, 4.154, 4.557], [-10.39, 8.311, 5.923], [-6.232, 4.152, 5.925], [-6.232, 8.312, 5.916], [2.075, 4.154, 5.922], [-2.081, 4.147, 5.92], [-2.094, 2.073, 7.527], [-2.094, 6.221, 7.52], [-10.404, 10.389, 7.528], [-6.237, 6.238, 7.516], [-6.251, 10.385, 7.519], [-0.021, 6.206, 9.125], [-4.168, 6.231, 9.122], [-0.021, 2.082, 9.13], [-8.324, 10.381, 9.123], [-8.32, 6.247, 9.107], [-8.328, 12.462, 10.477], [-4.165, 8.33, 10.462], [-0.026, 4.144, 10.525], [-4.183, 4.133, 10.465], [-8.342, 8.306, 10.495], [-2.146, 4.15, 11.863], [2.082, 4.121, 11.872], [-6.234, 8.326, 11.821], [-2.1, 8.307, 11.856], [-10.426, 8.329, 11.876], [-2.185, 2.054, 13.482], [-6.292, 10.382, 13.478], [-6.118, 6.257, 13.44], [-2.296, 6.241, 13.49], [2.09, 2.071, 13.568], [-0.182, 5.694, 15.35], [-0.087, 2.64, 15.421], [-8.237, 6.523, 15.378], [-8.272, 9.651, 15.488], [-4.252, 6.473, 15.699], [-2.235, 1.008, 17.486], [-5.636, 8.831, 17.191], [-8.198, 11.387, 17.863], [-6.604, 5.944, 18.018], [-4.491, 3.838, 17.131], [-2.909, 6.962, 18.487], [-1.551, 4.224, 17.637], [0.983, 1.913, 18.071], [-9.235, 7.983, 17.857], [-9.805, 10.596, 20.552], [-1.132, 1.276, 20.342], [0.15, 4.224, 20.051], [-3.843, 3.185, 20.093], [-2.182, 5.676, 21.389], [-5.11, 6.02, 20.642], [-4.594, 9.097, 20.121], [-7.52, 8.143, 20.361], [-10.875, 7.241, 20.536], [-11.65, 9.26, 22.666], [1.274, 4.0, 23.033], [-1.798, 3.014, 22.85], [-0.562, 6.375, 23.875], [-4.008, 5.239, 24.163], [-6.749, 4.338, 22.498], [-5.637, 7.844, 23.246], [-8.928, 6.724, 22.927], [-8.039, 9.999, 23.037]]}}, {"contact_face": "(101)", "contact_strains_percent": [6.2, 0.8], "area_angstrom2": 51.8, "formula": "As24Ga12In43", "electron_barrier_eV": 0.07, "hole_barrier_eV": 0.45, "interface_energy_J_per_m2": 0.39, "k_mesh": [6, 4, 1], "largest_force_eV_per_angstrom": 0.066, "relaxation_settled": true, "thickest_mixed_layer_angstrom": 0.0, "contact_atoms": 29, "contact_atoms_over_3.6_angstrom_from_the_semiconductors": 20, "structure_from_the_learned_potential": {"lattice_angstrom": [[4.154, 4.154, 0.0], [-8.308, 4.154, 0.0], [-5.539, 1.231, 40.295]], "species": ["In", "In", "In", "In", "In", "In", "In", "In", "In", "In", "In", "In", "In", "As", "As", "As", "Ga", "Ga", "Ga", "As", "As", "As", "In", "In", "In", "As", "As", "As", "Ga", "Ga", "Ga", "As", "As", "As", "In", "In", "In", "As", "As", "As", "Ga", "Ga", "Ga", "As", "As", "As", "In", "In", "In", "As", "As", "As", "Ga", "Ga", "Ga", "As", "As", "As", "In", "In", "In", "In", "In", "In", "In", "In", "In", "In", "In", "In", "In", "In", "In", "In", "In", "In", "In", "In", "In"], "cartesian_positions_angstrom": [[-6.282, 4.801, -15.231], [-2.698, 5.271, -15.075], [2.698, 3.957, -15.044], [-3.816, 2.182, -15.322], [-0.555, 2.864, -14.943], [-4.553, 6.229, -12.78], [-5.345, 3.14, -12.767], [0.397, 0.991, -12.458], [0.795, 4.574, -12.64], [-2.277, 3.816, -12.269], [2.043, 2.652, -10.343], [-2.043, 1.667, -10.216], [-2.076, 6.053, -10.268], [-4.19, 6.256, -8.715], [0.042, 2.09, -8.66], [0.002, 6.212, -8.66], [-4.166, 4.171, -7.318], [0.046, 0.001, -7.293], [-0.024, 4.156, -7.26], [-6.212, 4.153, -5.925], [2.092, 4.153, -5.94], [-2.1, 4.156, -5.927], [-2.077, 6.231, -4.323], [2.077, 2.077, -4.323], [-2.077, 2.077, -4.323], [0.0, 6.231, -2.726], [-4.154, 6.231, -2.726], [-0.0, 2.077, -2.726], [-4.154, 4.154, -1.363], [0.0, 0.0, -1.363], [-0.0, 4.154, -1.363], [-6.231, 4.154, 0.0], [2.077, 4.154, 0.0], [-2.077, 4.154, 0.0], [-2.077, 6.231, 1.597], [2.077, 2.077, 1.597], [-2.077, 2.077, 1.597], [0.0, 6.231, 3.195], [-4.154, 6.231, 3.195], [-0.0, 2.077, 3.195], [-4.154, 4.154, 4.557], [0.0, 0.0, 4.557], [-0.0, 4.154, 4.557], [-6.231, 4.152, 5.928], [2.079, 4.145, 5.922], [-2.078, 4.151, 5.925], [-2.084, 6.228, 7.52], [-2.079, 2.067, 7.514], [-6.228, 6.23, 7.528], [0.0, 6.21, 9.117], [-0.005, 2.08, 9.124], [-4.151, 6.225, 9.135], [-4.144, 4.125, 10.474], [0.001, 0.011, 10.485], [-0.018, 4.146, 10.503], [2.071, 4.161, 11.856], [-6.206, 4.096, 11.855], [-2.103, 4.158, 11.903], [-6.026, 6.201, 13.384], [-2.186, 6.222, 13.553], [-2.137, 2.074, 13.494], [0.118, 1.6, 15.238], [-4.283, 6.931, 15.575], [-0.05, 6.086, 15.518], [-6.43, 5.916, 17.701], [-0.716, 3.731, 17.253], [-3.7, 4.349, 17.152], [-2.183, 6.976, 17.767], [-1.908, 0.746, 17.346], [-4.363, 5.568, 20.013], [-1.032, 6.091, 20.365], [1.03, 3.77, 20.053], [-8.239, 4.636, 19.913], [-2.242, 3.024, 19.918], [-4.221, 3.852, 22.662], [-0.882, 4.343, 22.904], [-6.624, 6.111, 22.458], [-3.241, 7.093, 22.546], [-1.677, 1.243, 22.551]]}, "structure_relaxed_in_r2scan": {"lattice_angstrom": [[4.154, 4.154, 0.0], [-8.308, 4.154, 0.0], [-5.787, 1.125, 40.218]], "species": ["In", "In", "In", "In", "In", "In", "In", "In", "In", "In", "In", "In", "In", "As", "As", "As", "Ga", "Ga", "Ga", "As", "As", "As", "In", "In", "In", "As", "As", "As", "Ga", "Ga", "Ga", "As", "As", "As", "In", "In", "In", "As", "As", "As", "Ga", "Ga", "Ga", "As", "As", "As", "In", "In", "In", "As", "As", "As", "Ga", "Ga", "Ga", "As", "As", "As", "In", "In", "In", "In", "In", "In", "In", "In", "In", "In", "In", "In", "In", "In", "In", "In", "In", "In", "In", "In", "In"], "cartesian_positions_angstrom": [[-6.427, 4.727, -15.234], [-2.685, 5.356, -14.981], [2.787, 4.057, -14.969], [-3.797, 2.162, -15.249], [-0.486, 2.959, -14.913], [-4.717, 6.13, -12.888], [-5.373, 3.143, -12.765], [0.287, 0.974, -12.342], [0.758, 4.558, -12.575], [-2.312, 3.685, -12.313], [2.081, 2.709, -10.321], [-2.061, 1.655, -10.147], [-2.076, 5.958, -10.326], [-4.164, 6.25, -8.712], [0.062, 2.094, -8.643], [-0.037, 6.2, -8.635], [-4.18, 4.166, -7.324], [0.06, -0.003, -7.296], [-0.025, 4.148, -7.244], [-6.212, 4.153, -5.912], [2.102, 4.154, -5.936], [-2.113, 4.154, -5.924], [-2.077, 6.231, -4.323], [2.077, 2.077, -4.323], [-2.077, 2.077, -4.323], [0.0, 6.231, -2.726], [-4.154, 6.231, -2.726], [0.0, 2.077, -2.726], [-4.154, 4.154, -1.363], [0.0, 0.0, -1.363], [0.0, 4.154, -1.363], [-6.231, 4.154, 0.0], [2.077, 4.154, 0.0], [-2.077, 4.154, 0.0], [-2.077, 6.231, 1.597], [2.077, 2.077, 1.597], [-2.077, 2.077, 1.597], [0.0, 6.231, 3.195], [-4.154, 6.231, 3.195], [0.0, 2.077, 3.195], [-4.154, 4.154, 4.557], [0.0, 0.0, 4.557], [0.0, 4.154, 4.557], [-6.229, 4.161, 5.919], [2.081, 4.152, 5.914], [-2.074, 4.156, 5.92], [-2.068, 6.237, 7.513], [-2.065, 2.072, 7.51], [-6.212, 6.238, 7.52], [0.015, 6.227, 9.103], [0.013, 2.085, 9.107], [-4.136, 6.24, 9.12], [-4.13, 4.146, 10.461], [0.027, 0.02, 10.476], [0.004, 4.156, 10.475], [2.088, 4.183, 11.821], [-6.182, 4.124, 11.838], [-2.073, 4.174, 11.863], [-6.067, 6.239, 13.398], [-2.118, 6.23, 13.53], [-2.093, 2.096, 13.472], [0.114, 1.631, 15.281], [-4.173, 6.913, 15.542], [0.017, 6.113, 15.548], [-6.414, 5.975, 17.736], [-0.619, 3.826, 17.302], [-3.68, 4.364, 17.184], [-2.268, 7.079, 17.886], [-1.724, 0.712, 17.452], [-4.48, 5.527, 20.081], [-1.123, 6.284, 20.478], [0.943, 3.843, 20.099], [-8.244, 4.592, 20.023], [-2.284, 3.005, 19.817], [-4.162, 3.824, 22.715], [-0.98, 4.14, 22.7], [-6.736, 5.924, 22.459], [-3.327, 6.956, 22.618], [-1.807, 1.117, 22.604]]}}], "notes_on_the_results": {"notes": ["at electron barriers under 0.17 eV the Fermi level is inside r²SCAN's own conduction band, whose electrons may hold the barrier up", "in cells 1 and 3 the thin contact has sheared, changed its structure or lost its order, as most atoms in its middle have left its crystal's sites, and the interface energy includes what that gained", "the learned potential has this contact's own cell up to 4% from r²SCAN's, so its choice of cells, and the strain energy that the interface energy rests on, are less sure", "along (001) this ordered alloy is a stack of pure planes, and the search tried only three of each face's four endings, so which parent compound's layer meets the contact, and a surplus of up to a plane, may come from that limit or from only a slight preference", "the calculated gap is 0.2 to 0.4 eV narrower than the measured one"]}, "run_times": ["structure search with the learned potential PET-MAD, 6 runs (78 to 136 atoms): 317 to 511 s each on 16 vCPUs (Intel Xeon).", "r²SCAN relaxation of a contact's cell in our DFT code, 2 runs (78 to 79 atoms): 66 to 114 s each on 16 vCPUs (AMD EPYC, Intel Xeon).", "r²SCAN single point of a contact's cell in our DFT code, 2 runs (78 to 79 atoms): 93 to 106 s each on 16 vCPUs (AMD EPYC, Intel Xeon).", "r²SCAN single point of the bulk semiconductor in our DFT code (4 atoms): 7 s on 16 vCPUs (Intel Xeon).", "r²SCAN single points of the bulk references in our DFT code, 4 runs (1 to 4 atoms): 4 to 9 s each on 8 vCPUs (AMD EPYC, Intel Xeon).", "r²SCAN relaxation of a contact's cell in our DFT code, 2 runs (133 to 134 atoms): 78 to 162 s each on 32 vCPUs (AMD EPYC).", "r²SCAN single point of a contact's cell in our DFT code, 2 runs (133 to 134 atoms): 96 to 164 s each on 32 vCPUs (AMD EPYC, Intel Xeon)."]}